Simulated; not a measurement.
{"series": "C on the Si site of amorphous SiO₂ in a stack of SiO₂ on the polar faces of 4H-SiC (model 3), by its depth at interface 1, the Si face, (0001), of 4H-SiC under SiO₂", "what_changes": "its depth, and with it the local bonds and strain, and the potential of any built-in field, which in a glass is an accident of this small cell", "about": "These values are gathered from the members' own records, and the series may have further members that aren't given here. A pair of members is compared in the methods that have both. The methods disagree on it if two put it in opposite orders, each by more than any stated margin, and it's otherwise too close to tell if one is within that margin. Signs are counted likewise. A percentage is null where the mean size is within the margin. Agreement between methods doesn't show that they're right.", "quantities": [{"quantity": "the level 0/−1, in eV over the valence edge of 4H-SiC", "methods_and_checks": ["Plane-wave PAW DFT, with waves that fade out about a cutoff of 510 eV and end at 561, the one k-point (¼, ¼, ¼) and 0.01 eV of Gaussian smearing. The meta-GGA r²SCAN and the screened hybrid HSE06 each relaxed all the atoms, at a fixed lattice. Each cell is a periodic stack of 200 to 350 atoms or so, and a charge's images are corrected for in a model of layered dielectrics. Each charge has the lowest form that a search found near that site with the charge kept at the defect. Where a level lies outside the stack's gap, one of its charges is only metastable, and may lie several eV over a form that gives its carrier to the bands. A layer's band edges are calculated apart, in the same functional on a k-mesh, and lined up by the potential at its inner atoms. They are the bulk material's, and lack a thin layer's confinement, though a monolayer's are those of the lone sheet. A crystal's have r²SCAN's shift from spin–orbit coupling, which nothing else has, and a glass's lie in the tails of its bands. Against 10 measured levels of dangling bonds at Si and SiC under SiO₂, HSE06 was 0.58 eV off on average (28% of the gap). That failed our check, as it did no better between like cases than predicting no change. On Si its +1/0 levels were on average 0.31 eV too low (28%), and its 0/−1 levels 0.13 eV too high (12%). On SiC those of a C adatom over a second-layer C, which may not be the measured centre, were 2.01 eV too high (62%). On the hollow site, which was tried afterwards, its +1/0 level was 0.43 eV too low (13%), and its 0/−1 level 0.92 eV too high (28%). Against 46 measured levels of main-group defects in bulk crystals, placed in the middle of such stacks' channels, HSE06 gave a value for 43, and was 0.13 eV off on average (7% of the gap). That missed our marks, but beat predicting no change between like cases. Against 24 measured levels of transition metals placed likewise, HSE06 was 0.18 eV off on average (13% of the gap). That passed our check. Against 9 measured levels in insulators, which are less surely assigned, HSE06 gave a value for 7, and was 0.54 eV off on average (8% of the insulator's calculated gap), mostly too low. That missed our marks, but beat predicting no change between like cases. Against 36 measured valence offsets at insulators, HSE06 was 0.73 eV off on average (36% of their size), mostly too low. That missed our marks, but beat predicting no change between like cases. HSE06's isotropic hyperfine couplings were a median of 22% from 9 measured ones. That missed our marks, but beat predicting no change between like cases."], "members": [{"member": "1.7 Å into the amorphous SiO₂ from interface 1, the Si face, (0001), of 4H-SiC under SiO₂ (at Si194, which was bonded to four O)", "note": "In HSE06 these two charges are never the lowest together. In charge 0 the atoms ended in different forms in HSE06 and r²SCAN, so part of their difference is one of structure.", "HSE06": 4.34, "HISS": 4.8, "TASK": 3.53, "r²SCAN": 3.69}, {"member": "5.1 Å into the amorphous SiO₂ from interface 1, the Si face, (0001), of 4H-SiC under SiO₂ (at Si218, which was bonded to four O)", "note": "In HSE06 these atoms have left their sites in the clean stack, by up to 2.1 Å: in charge −2, C281 and O270. The energies and levels of such a charge include that rearrangement.", "HSE06": 3.44, "HISS": 3.62, "TASK": 3.09, "r²SCAN": 2.9}], "agreement": {"margin": 0.05, "HISS against HSE06": {"on_each_member's_sign": {"agree": 2, "disagree": 0}, "on_each_pair's_order": {"agree": 1, "disagree": 0}, "mean_difference": 0.32, "mean_absolute_difference_as_percent_of_the_mean_size": 8.2, "mean_absolute_difference_in_changes_between_members_as_percent_of_their_mean_size": 31.1}, "TASK against HSE06": {"on_each_member's_sign": {"agree": 2, "disagree": 0}, "on_each_pair's_order": {"agree": 1, "disagree": 0}, "mean_difference": -0.58, "mean_absolute_difference_as_percent_of_the_mean_size": 14.9, "mean_absolute_difference_in_changes_between_members_as_percent_of_their_mean_size": 51.1}, "r²SCAN against HSE06": {"on_each_member's_sign": {"agree": 2, "disagree": 0}, "on_each_pair's_order": {"agree": 1, "disagree": 0}, "mean_difference": -0.595, "mean_absolute_difference_as_percent_of_the_mean_size": 15.3, "mean_absolute_difference_in_changes_between_members_as_percent_of_their_mean_size": 12.2}}}, {"quantity": "the level −1/−2, in eV over the valence edge of 4H-SiC", "methods_and_checks": ["Plane-wave PAW DFT, with waves that fade out about a cutoff of 510 eV and end at 561, the one k-point (¼, ¼, ¼) and 0.01 eV of Gaussian smearing. The meta-GGA r²SCAN and the screened hybrid HSE06 each relaxed all the atoms, at a fixed lattice. Each cell is a periodic stack of 200 to 350 atoms or so, and a charge's images are corrected for in a model of layered dielectrics. Each charge has the lowest form that a search found near that site with the charge kept at the defect. Where a level lies outside the stack's gap, one of its charges is only metastable, and may lie several eV over a form that gives its carrier to the bands. A layer's band edges are calculated apart, in the same functional on a k-mesh, and lined up by the potential at its inner atoms. They are the bulk material's, and lack a thin layer's confinement, though a monolayer's are those of the lone sheet. A crystal's have r²SCAN's shift from spin–orbit coupling, which nothing else has, and a glass's lie in the tails of its bands. Against 10 measured levels of dangling bonds at Si and SiC under SiO₂, HSE06 was 0.58 eV off on average (28% of the gap). That failed our check, as it did no better between like cases than predicting no change. On Si its +1/0 levels were on average 0.31 eV too low (28%), and its 0/−1 levels 0.13 eV too high (12%). On SiC those of a C adatom over a second-layer C, which may not be the measured centre, were 2.01 eV too high (62%). On the hollow site, which was tried afterwards, its +1/0 level was 0.43 eV too low (13%), and its 0/−1 level 0.92 eV too high (28%). Against 46 measured levels of main-group defects in bulk crystals, placed in the middle of such stacks' channels, HSE06 gave a value for 43, and was 0.13 eV off on average (7% of the gap). That missed our marks, but beat predicting no change between like cases. Against 24 measured levels of transition metals placed likewise, HSE06 was 0.18 eV off on average (13% of the gap). That passed our check. Against 9 measured levels in insulators, which are less surely assigned, HSE06 gave a value for 7, and was 0.54 eV off on average (8% of the insulator's calculated gap), mostly too low. That missed our marks, but beat predicting no change between like cases. Against 36 measured valence offsets at insulators, HSE06 was 0.73 eV off on average (36% of their size), mostly too low. That missed our marks, but beat predicting no change between like cases. HSE06's isotropic hyperfine couplings were a median of 22% from 9 measured ones. That missed our marks, but beat predicting no change between like cases."], "members": [{"member": "1.7 Å into the amorphous SiO₂ from interface 1, the Si face, (0001), of 4H-SiC under SiO₂ (at Si194, which was bonded to four O)", "note": "In HSE06 these two charges are never the lowest together. In charge 0 the atoms ended in different forms in HSE06 and r²SCAN, so part of their difference is one of structure.", "HSE06": 2.32, "HISS": 2.91, "TASK": 1.24, "r²SCAN": 1.76}, {"member": "5.1 Å into the amorphous SiO₂ from interface 1, the Si face, (0001), of 4H-SiC under SiO₂ (at Si218, which was bonded to four O)", "note": "In HSE06 these atoms have left their sites in the clean stack, by up to 2.1 Å: in charge −2, C281 and O270. The energies and levels of such a charge include that rearrangement.", "HSE06": 3.84, "HISS": 4.52, "TASK": 2.87, "r²SCAN": 3.27}], "agreement": {"margin": 0.05, "HISS against HSE06": {"on_each_member's_sign": {"agree": 2, "disagree": 0}, "on_each_pair's_order": {"agree": 1, "disagree": 0}, "mean_difference": 0.635, "mean_absolute_difference_as_percent_of_the_mean_size": 20.6, "mean_absolute_difference_in_changes_between_members_as_percent_of_their_mean_size": 5.9}, "TASK against HSE06": {"on_each_member's_sign": {"agree": 2, "disagree": 0}, "on_each_pair's_order": {"agree": 1, "disagree": 0}, "mean_difference": -1.02, "mean_absolute_difference_as_percent_of_the_mean_size": 33.3, "mean_absolute_difference_in_changes_between_members_as_percent_of_their_mean_size": 7.2}, "r²SCAN against HSE06": {"on_each_member's_sign": {"agree": 2, "disagree": 0}, "on_each_pair's_order": {"agree": 1, "disagree": 0}, "mean_difference": -0.565, "mean_absolute_difference_as_percent_of_the_mean_size": 18.3, "mean_absolute_difference_in_changes_between_members_as_percent_of_their_mean_size": 0.7}}}, {"quantity": "the formation energy of charge 0, in eV, with atoms exchanged with their elements", "methods_and_checks": ["Plane-wave PAW DFT, with waves that fade out about a cutoff of 510 eV and end at 561, the one k-point (¼, ¼, ¼) and 0.01 eV of Gaussian smearing. The meta-GGA r²SCAN and the screened hybrid HSE06 each relaxed all the atoms, at a fixed lattice. Each cell is a periodic stack of 200 to 350 atoms or so, and a charge's images are corrected for in a model of layered dielectrics. Each charge has the lowest form that a search found near that site with the charge kept at the defect. Where a level lies outside the stack's gap, one of its charges is only metastable, and may lie several eV over a form that gives its carrier to the bands. A layer's band edges are calculated apart, in the same functional on a k-mesh, and lined up by the potential at its inner atoms. They are the bulk material's, and lack a thin layer's confinement, though a monolayer's are those of the lone sheet. A crystal's have r²SCAN's shift from spin–orbit coupling, which nothing else has, and a glass's lie in the tails of its bands. Against 10 measured levels of dangling bonds at Si and SiC under SiO₂, HSE06 was 0.58 eV off on average (28% of the gap). That failed our check, as it did no better between like cases than predicting no change. On Si its +1/0 levels were on average 0.31 eV too low (28%), and its 0/−1 levels 0.13 eV too high (12%). On SiC those of a C adatom over a second-layer C, which may not be the measured centre, were 2.01 eV too high (62%). On the hollow site, which was tried afterwards, its +1/0 level was 0.43 eV too low (13%), and its 0/−1 level 0.92 eV too high (28%). Against 46 measured levels of main-group defects in bulk crystals, placed in the middle of such stacks' channels, HSE06 gave a value for 43, and was 0.13 eV off on average (7% of the gap). That missed our marks, but beat predicting no change between like cases. Against 24 measured levels of transition metals placed likewise, HSE06 was 0.18 eV off on average (13% of the gap). That passed our check. Against 9 measured levels in insulators, which are less surely assigned, HSE06 gave a value for 7, and was 0.54 eV off on average (8% of the insulator's calculated gap), mostly too low. That missed our marks, but beat predicting no change between like cases. Against 36 measured valence offsets at insulators, HSE06 was 0.73 eV off on average (36% of their size), mostly too low. That missed our marks, but beat predicting no change between like cases. HSE06's isotropic hyperfine couplings were a median of 22% from 9 measured ones. That missed our marks, but beat predicting no change between like cases."], "members": [{"member": "1.7 Å into the amorphous SiO₂ from interface 1, the Si face, (0001), of 4H-SiC under SiO₂ (at Si194, which was bonded to four O)", "note": "In charge 0 the atoms ended in different forms in HSE06 and r²SCAN, so part of their difference is one of structure.", "HSE06": 6.03, "HISS": 6.39, "r²SCAN": 6.3}, {"member": "4.1 Å into the amorphous SiO₂ from interface 1, the Si face, (0001), of 4H-SiC under SiO₂ (at Si217, which was bonded to four O)", "note": "In HSE06 these atoms have left their sites in the clean stack, by up to 3.8 Å: in charge 0, C281 and O231. The energies and levels of such a charge include that rearrangement.", "HSE06": 5.53, "HISS": 6.0, "r²SCAN": 5.78}, {"member": "4.7 Å into the amorphous SiO₂ from interface 1, the Si face, (0001), of 4H-SiC under SiO₂ (at Si214, which was bonded to four O)", "HSE06": 7.63, "HISS": 8.16, "r²SCAN": 7.89}, {"member": "5.1 Å into the amorphous SiO₂ from interface 1, the Si face, (0001), of 4H-SiC under SiO₂ (at Si218, which was bonded to four O)", "note": "In HSE06 these atoms have left their sites in the clean stack, by up to 2.1 Å: in charge −2, C281 and O270. The energies and levels of such a charge include that rearrangement.", "HSE06": 7.37, "HISS": 7.87, "r²SCAN": 7.64}], "agreement": {"margin": 0.05, "all methods": {"on_each_member's_sign": {"agree": 4, "disagree": 0}, "on_each_pair's_order": {"agree": 6, "disagree": 0}}, "HISS against HSE06": {"on_each_member's_sign": {"agree": 4, "disagree": 0}, "on_each_pair's_order": {"agree": 6, "disagree": 0}, "mean_difference": 0.465, "mean_absolute_difference_as_percent_of_the_mean_size": 7.0, "mean_absolute_difference_in_changes_between_members_as_percent_of_their_mean_size": 7.1}, "r²SCAN against HSE06": {"on_each_member's_sign": {"agree": 4, "disagree": 0}, "on_each_pair's_order": {"agree": 6, "disagree": 0}, "mean_difference": 0.262, "mean_absolute_difference_as_percent_of_the_mean_size": 4.0, "mean_absolute_difference_in_changes_between_members_as_percent_of_their_mean_size": 0.9}}}, {"quantity": "the formation energy of charge −1, in eV, with atoms exchanged with their elements and the Fermi level at the valence edge of 4H-SiC", "methods_and_checks": ["Plane-wave PAW DFT, with waves that fade out about a cutoff of 510 eV and end at 561, the one k-point (¼, ¼, ¼) and 0.01 eV of Gaussian smearing. The meta-GGA r²SCAN and the screened hybrid HSE06 each relaxed all the atoms, at a fixed lattice. Each cell is a periodic stack of 200 to 350 atoms or so, and a charge's images are corrected for in a model of layered dielectrics. Each charge has the lowest form that a search found near that site with the charge kept at the defect. Where a level lies outside the stack's gap, one of its charges is only metastable, and may lie several eV over a form that gives its carrier to the bands. A layer's band edges are calculated apart, in the same functional on a k-mesh, and lined up by the potential at its inner atoms. They are the bulk material's, and lack a thin layer's confinement, though a monolayer's are those of the lone sheet. A crystal's have r²SCAN's shift from spin–orbit coupling, which nothing else has, and a glass's lie in the tails of its bands. Against 10 measured levels of dangling bonds at Si and SiC under SiO₂, HSE06 was 0.58 eV off on average (28% of the gap). That failed our check, as it did no better between like cases than predicting no change. On Si its +1/0 levels were on average 0.31 eV too low (28%), and its 0/−1 levels 0.13 eV too high (12%). On SiC those of a C adatom over a second-layer C, which may not be the measured centre, were 2.01 eV too high (62%). On the hollow site, which was tried afterwards, its +1/0 level was 0.43 eV too low (13%), and its 0/−1 level 0.92 eV too high (28%). Against 46 measured levels of main-group defects in bulk crystals, placed in the middle of such stacks' channels, HSE06 gave a value for 43, and was 0.13 eV off on average (7% of the gap). That missed our marks, but beat predicting no change between like cases. Against 24 measured levels of transition metals placed likewise, HSE06 was 0.18 eV off on average (13% of the gap). That passed our check. Against 9 measured levels in insulators, which are less surely assigned, HSE06 gave a value for 7, and was 0.54 eV off on average (8% of the insulator's calculated gap), mostly too low. That missed our marks, but beat predicting no change between like cases. Against 36 measured valence offsets at insulators, HSE06 was 0.73 eV off on average (36% of their size), mostly too low. That missed our marks, but beat predicting no change between like cases. HSE06's isotropic hyperfine couplings were a median of 22% from 9 measured ones. That missed our marks, but beat predicting no change between like cases."], "members": [{"member": "1.7 Å into the amorphous SiO₂ from interface 1, the Si face, (0001), of 4H-SiC under SiO₂ (at Si194, which was bonded to four O)", "note": "In charge 0 the atoms ended in different forms in HSE06 and r²SCAN, so part of their difference is one of structure.", "HSE06": 10.37, "HISS": 11.19, "r²SCAN": 9.99}, {"member": "5.1 Å into the amorphous SiO₂ from interface 1, the Si face, (0001), of 4H-SiC under SiO₂ (at Si218, which was bonded to four O)", "note": "In HSE06 these atoms have left their sites in the clean stack, by up to 2.1 Å: in charge −2, C281 and O270. The energies and levels of such a charge include that rearrangement.", "HSE06": 10.81, "HISS": 11.49, "r²SCAN": 10.55}], "agreement": {"margin": 0.05, "all methods": {"on_each_member's_sign": {"agree": 2, "disagree": 0}, "on_each_pair's_order": {"agree": 1, "disagree": 0}}, "HISS against HSE06": {"on_each_member's_sign": {"agree": 2, "disagree": 0}, "on_each_pair's_order": {"agree": 1, "disagree": 0}, "mean_difference": 0.75, "mean_absolute_difference_as_percent_of_the_mean_size": 7.1, "mean_absolute_difference_in_changes_between_members_as_percent_of_their_mean_size": 31.8}, "r²SCAN against HSE06": {"on_each_member's_sign": {"agree": 2, "disagree": 0}, "on_each_pair's_order": {"agree": 1, "disagree": 0}, "mean_difference": -0.32, "mean_absolute_difference_as_percent_of_the_mean_size": 3.0, "mean_absolute_difference_in_changes_between_members_as_percent_of_their_mean_size": 27.3}}}, {"quantity": "the formation energy of charge −2, in eV, with atoms exchanged with their elements and the Fermi level at the valence edge of 4H-SiC", "methods_and_checks": ["Plane-wave PAW DFT, with waves that fade out about a cutoff of 510 eV and end at 561, the one k-point (¼, ¼, ¼) and 0.01 eV of Gaussian smearing. The meta-GGA r²SCAN and the screened hybrid HSE06 each relaxed all the atoms, at a fixed lattice. Each cell is a periodic stack of 200 to 350 atoms or so, and a charge's images are corrected for in a model of layered dielectrics. Each charge has the lowest form that a search found near that site with the charge kept at the defect. Where a level lies outside the stack's gap, one of its charges is only metastable, and may lie several eV over a form that gives its carrier to the bands. A layer's band edges are calculated apart, in the same functional on a k-mesh, and lined up by the potential at its inner atoms. They are the bulk material's, and lack a thin layer's confinement, though a monolayer's are those of the lone sheet. A crystal's have r²SCAN's shift from spin–orbit coupling, which nothing else has, and a glass's lie in the tails of its bands. Against 10 measured levels of dangling bonds at Si and SiC under SiO₂, HSE06 was 0.58 eV off on average (28% of the gap). That failed our check, as it did no better between like cases than predicting no change. On Si its +1/0 levels were on average 0.31 eV too low (28%), and its 0/−1 levels 0.13 eV too high (12%). On SiC those of a C adatom over a second-layer C, which may not be the measured centre, were 2.01 eV too high (62%). On the hollow site, which was tried afterwards, its +1/0 level was 0.43 eV too low (13%), and its 0/−1 level 0.92 eV too high (28%). Against 46 measured levels of main-group defects in bulk crystals, placed in the middle of such stacks' channels, HSE06 gave a value for 43, and was 0.13 eV off on average (7% of the gap). That missed our marks, but beat predicting no change between like cases. Against 24 measured levels of transition metals placed likewise, HSE06 was 0.18 eV off on average (13% of the gap). That passed our check. Against 9 measured levels in insulators, which are less surely assigned, HSE06 gave a value for 7, and was 0.54 eV off on average (8% of the insulator's calculated gap), mostly too low. That missed our marks, but beat predicting no change between like cases. Against 36 measured valence offsets at insulators, HSE06 was 0.73 eV off on average (36% of their size), mostly too low. That missed our marks, but beat predicting no change between like cases. HSE06's isotropic hyperfine couplings were a median of 22% from 9 measured ones. That missed our marks, but beat predicting no change between like cases."], "members": [{"member": "1.7 Å into the amorphous SiO₂ from interface 1, the Si face, (0001), of 4H-SiC under SiO₂ (at Si194, which was bonded to four O)", "note": "In charge 0 the atoms ended in different forms in HSE06 and r²SCAN, so part of their difference is one of structure.", "HSE06": 12.69, "HISS": 14.1, "r²SCAN": 11.75}, {"member": "5.1 Å into the amorphous SiO₂ from interface 1, the Si face, (0001), of 4H-SiC under SiO₂ (at Si218, which was bonded to four O)", "note": "In HSE06 these atoms have left their sites in the clean stack, by up to 2.1 Å: in charge −2, C281 and O270. The energies and levels of such a charge include that rearrangement.", "HSE06": 14.65, "HISS": 16.01, "r²SCAN": 13.82}], "agreement": {"margin": 0.05, "all methods": {"on_each_member's_sign": {"agree": 2, "disagree": 0}, "on_each_pair's_order": {"agree": 1, "disagree": 0}}, "HISS against HSE06": {"on_each_member's_sign": {"agree": 2, "disagree": 0}, "on_each_pair's_order": {"agree": 1, "disagree": 0}, "mean_difference": 1.39, "mean_absolute_difference_as_percent_of_the_mean_size": 10.1, "mean_absolute_difference_in_changes_between_members_as_percent_of_their_mean_size": 2.6}, "r²SCAN against HSE06": {"on_each_member's_sign": {"agree": 2, "disagree": 0}, "on_each_pair's_order": {"agree": 1, "disagree": 0}, "mean_difference": -0.885, "mean_absolute_difference_as_percent_of_the_mean_size": 6.5, "mean_absolute_difference_in_changes_between_members_as_percent_of_their_mean_size": 5.6}}}]}